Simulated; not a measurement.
{"formula": "BaLaCuTe2Se", "space_group": "Cmcm", "property": "band gap", "method": {"name": "HSE06, without phonons or spin–orbit coupling, but for the values that name the coupling", "program": "dft", "known_error": "In our tests on 80 compounds of Cu or Ag, HSE06 missed the measured gap by 0.35 eV on average, and was usually too narrow."}, "notes": ["The change that spin–orbit coupling makes to the gap is from HSE06 made self-consistent with it.", "Coordinates of k are in the reciprocal axes of the conventional cell."], "structure": {"cell": {"a": 4.448, "b": 14.692, "c": 11.268}, "sites": [["Ba", "4c", 0, 0.272, 0.25], ["La", "4a", 0, 0, 0], ["Cu", "4c", 0, 0.5324, 0.25], ["Te", "8f", 0, 0.3542, 0.5698], ["Se", "4c", 0, 0.9379, 0.25]], "relaxed_in": "r²SCAN+rVV10", "starting_structure": "a calculated one from the Open Quantum Materials Database"}, "values": {"band_gap_eV": 1.42, "gap_type": "indirect", "valence_top_at": "Γ", "conduction_bottom_at": "zone-boundary point k = (0, 1, 0)", "least_direct_gap_eV": 1.83, "least_direct_gap_at": "zone-boundary point k = (0, 1, 0)", "band_gap_with_spin_orbit_eV": 1.22, "least_direct_gap_with_spin_orbit_eV": 1.7}, "ground_state": {"method": "r²SCAN+rVV10", "program": "dft", "energy_above_hull_meV_per_atom": 7, "band_gap_eV": 1.02, "band_gap_with_spin_orbit_eV": 0.89, "magnetic_order": "none"}, "run_times": {"this_property": ["HSE06 single point with band energies (12 atoms, 48 k-points, bands at 2 k-points): 55 s on 16 vCPUs (AMD EPYC).", "HSE06 single point (12 atoms, 12 k-points): 14 s on 16 vCPUs (AMD EPYC).", "HSE06+SOC single point (12 atoms, 12 k-points): 84 s on 16 vCPUs (AMD EPYC).", "Together these used 41 vCPU-minutes."]}}